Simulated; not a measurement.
{"formula": "Ta2MoTe2S4", "space_group": "P3m1", "property": "magnetic moments under pressure", "method": {"name": "r²SCAN+rVV10, from cells of slightly less and more volume with the shape and atoms relaxed, at 0 K", "program": "dft", "known_error": "In our tests of r²SCAN on three strongly magnetic metals, the net moment's fall with pressure was within 12% of the measured one in two of them, but three times too small in YFe₂, and in 29 crystals whose d ln m/d ln V was 1 or more, another meta-GGA found no magnetic order in half, and typically differed by a factor of two in the rest."}, "notes": ["Its molecules, chains or layers are only weakly bound to one another, so the modulus, and any slope per GPa, is rough.", "The values leave out spin–orbit coupling.", "The remaining notes are on the crystal's structure and ground state.", "The magnetic orders were compared without spin–orbit coupling, which is strong on Ta, and can change which is lowest."], "caution": "Some of these results are doubtful; see the notes after them.", "values": {"log_moment_slope_with_log_volume": null, "hydrostatic_bulk_modulus_GPa": 34.7}, "structure": {"cell": {"a": 3.381, "c": 20.026}, "sites": [["Ta", "1a", 0, 0, 0], ["Ta", "1b", "1/3", "2/3", 0.3053], ["Mo", "1a", 0, 0, 0.6379], ["Te", "1b", "1/3", "2/3", 0.5447], ["Te", "1b", "1/3", "2/3", 0.7309], ["S", "1a", 0, 0, 0.2288], ["S", "1a", 0, 0, 0.3824], ["S", "1b", "1/3", "2/3", 0.0766], ["S", "1b", "1/3", "2/3", 0.9229]], "relaxed_in": "r²SCAN+rVV10", "starting_structure": "a calculated one from the Alexandria database"}, "ground_state": {"method": "r²SCAN+rVV10", "program": "dft", "energy_above_hull_meV_per_atom": 51, "magnetic_order": "ferromagnetic", "kind_of_order_is_decided_in_this_method": false}, "notes_on_the_results": {"notes": ["With 2% less and more volume (steps of 0.02 in ln V), and the shape and atoms relaxed, in the same magnetic order, the pressure changes by +0.78 and −0.61 GPa, which is a bulk modulus of 34.7 GPa. Each 1% of volume changes a by 0.14% and c by 0.72%.", "The integral of the spin density's size, which is 0.15 μB per atom, changes by −3.59% when squeezed and by +2.07% when stretched. Those make no single slope, as where the spin state changes. The squeezed side alone gives a d ln m/d ln V of 1.79 and the stretched side 1.03, and neither counts as a result.", "Its elastic constants didn't settle whether the structure is mechanically stable, and these results are for it with its symmetry kept.", "The remaining notes are on the crystal's structure and ground state.", "The magnetic order is undecided, since the lowest states are too close to rank with confidence. DFT often gives a metal weak moments that the real one lacks, so this one's may not be real."]}, "run_times": {"this_property": ["r²SCAN+rVV10 relaxation in a fixed cell, 7 runs (9 atoms, 450 k-points, spin-polarised): from 24 s (1 step) to 56 s (5 steps) on 16 vCPUs (AMD EPYC), summing to 4.5 min."]}}